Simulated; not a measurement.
{"title": "Al(CH₃)₃(g) + NH₂* → NH(Al(CH₃)₂)* + CH₄(g), at a surface Al atom on AlN(10-10)", "sort": "exchange with a surface group", "process": "epitaxy on AlN from the vapour, or its doping, pretreatment or contamination", "equation": "Al(CH₃)₃(g) + NH₂* → NH(Al(CH₃)₂)* + CH₄(g)", "surface": "AlN(10-10): the unreconstructed m-plane. It is clean but for the reacting site. The site is two bonded surface atoms (Al and N), of which the first bears NH₂ and the second H. The step takes place at the first of those two atoms. In the equation, * marks a group on the surface.", "molecules": ["trimethylaluminium"], "series": [{"series": "exchange with a surface group, as the crystal changes (reaction: Al(CH₃)₃(g) + NH₂* → NH(Al(CH₃)₂)* + CH₄(g); face: (10-10); cover of the other sites: none; other atom's group: H)", "what_changes": "the crystal", "here": "AlN, at a surface Al atom"}, {"series": "exchange with a surface group, as the reaction changes (crystal: AlN; face: (10-10); cover of the other sites: none; other atom's group: H; at a surface Al atom)", "what_changes": "the reaction", "here": "Al(CH₃)₃(g) + NH₂* → NH(Al(CH₃)₂)* + CH₄(g)"}], "method": {"slab": "The slab has 6 atomic layers, and was built at the bulk's r²SCAN+rVV10 lattice constants. Its lowest two layers are held, as is the underside's ending of H. The top's reconstruction and cover were chosen, and weren't tested against others. For this record DFT relaxed all but the 48 held atoms of the slab's 116 (Al₄₈N₄₉H₁₉), in a periodic cell of 12.42 by 9.95 Å at 90° (1.23 nm²) that is 25 Å high.", "dft": "Plane-wave PAW DFT in our DFT code, with a cutoff of 510 eV (around which the plane waves fade out), a 2×2 mesh of k-points shifted from Γ by 0.5 and 0.5 of a step, Gaussian smearing of 0.02 eV and a dipole correction. Each gas is one molecule in a box, at the same cutoff. Structures were converged on r²SCAN+rVV10's own forces, to 0.03 eV/Å unless a doubt says otherwise, by our optimiser, in which a learned potential only chooses the next point. Each energy is then a single point with a search for lower electronic states, magnetic ones included. The values in HSE06-D3(BJ), rev-vdW-DF2, RPBE and ωB97M-V are such single points on r²SCAN+rVV10's structures, and not those methods' own minima or saddles. RPBE has no dispersion term, so can put a state that dispersion binds, as it does a large adsorbed molecule, far too high.", "search": "Paths were searched with the potential PET-MAD (PET-MAD-S 1.6, learned from r²SCAN without spin), with D3(BJ) added. From 2 choices of reacting atoms it relaxed 112 poses with the bonds half made, tried to climb from 18 of them to saddles, and drove the bonds from 10 other starts, and found 13 paths, repeats included. 4 of the lowest paths were then tried in DFT. The record gives one that runs downhill from the gas if there is one, and otherwise the lowest, preferring those without side reactions. Each saddle has a negative curvature in DFT, and was followed down on both sides. A lower path, or another reaction altogether, may exist. Any barrier between the gas and the path's start wasn't searched for in DFT.", "zero_point_terms": "They are harmonic, from the vibrations of 17 atoms at and around the reacting bonds, with all the others held. Each is for r²SCAN+rVV10's own states, and needn't suit a method whose value is between others.", "warnings": "The optimiser's points go through the program's interface for dynamics, which can warn of a trajectory's energy whenever the search jumps to an unrelated structure. A real change of electronic state at a given structure shows against its single point, and is then listed as a doubt."}, "known_errors": ["This sort of step hasn't been checked against measurements. Where 17 of our saddles' energies from the gas were set against experiments, mostly for small molecules on silicon and metals, r²SCAN+rVV10 was off by 0.38 eV on average (70% of their mean size), and too low in 16. On the same structures the error was 0.30 eV (55%) in rev-vdW-DF2, 0.28 eV (51%) in RPBE.", "In 94 random steps of this kind, a second search with two to four times the tries found a path more than 0.1 eV lower, or one with no barrier, in 6, where barriers averaged 1.0 eV. Six slower ones hadn't ended, and neither search can find a mechanism that wasn't among its routes.", "On our structures, mostly of non-metals, VASP's single points repeated 133 of r²SCAN+rVV10's barriers to 0.008 eV on average (1% of their mean size), and 159 reaction energies to 0.012 eV (1%). A finer k-mesh moved such values by under 0.01 eV on average (under 1%), and by 0.17 eV at most.", "Energies are electronic ones, extrapolated to no smearing, with no zero-point, thermal or entropy terms and no spin–orbit coupling. They hold for this slab and coverage, and the slab's size wasn't varied for this case."], "doubts": ["Some of these results are doubtful; see the notes after them."], "reacting_bonds": {"site_and_mechanism": "the two bonds swap partners", "bonds_to_form": ["Al117–N114", "C118–H115"], "bonds_to_break": ["Al117–C118", "N114–H115"]}, "outcome": "Two saddles were found on the path.", "values": [{"quantity": "barrier", "definition": "The energy of saddle 2 less that of intermediate 1. It's the path's largest rise from a minimum to a later saddle.", "eV": {"r²SCAN+rVV10": 1.84, "HSE06-D3(BJ)": 1.91, "rev-vdW-DF2": 1.77, "RPBE": 1.84, "ωB97M-V": 2.05}, "agreement": "The slab's 4 methods with dispersion span 0.28 eV, or 15% of r²SCAN+rVV10's value.", "zero_point_term_to_add_eV": {"r²SCAN+rVV10": -0.16}}, {"quantity": "saddle's energy from the gas", "definition": "The energy of saddle 2 less that of the reactants apart. It's negative where the saddle lies below the gas's level.", "eV": {"r²SCAN+rVV10": -1.29, "HSE06-D3(BJ)": -1.49, "rev-vdW-DF2": -1.01, "RPBE": 0.13, "ωB97M-V": -1.1}, "agreement": "The slab's 4 methods with dispersion agree on the sign, and span 0.48 eV, or 37% of r²SCAN+rVV10's value. RPBE, without dispersion, has the opposite sign to r²SCAN+rVV10.", "zero_point_term_to_add_eV": {"r²SCAN+rVV10": -0.08}}, {"quantity": "reverse barrier, out of an earlier well", "definition": "The energy of saddle 1 less that of intermediate 1. It's the largest such rise on the way back from the path's end. Intermediate 1 comes before the step's own change is complete, and from the path's end back to it the largest rise is only 1.21 eV in r²SCAN+rVV10.", "eV": {"r²SCAN+rVV10": 1.75, "HSE06-D3(BJ)": 1.86, "rev-vdW-DF2": 1.57, "RPBE": 1.33, "ωB97M-V": 1.73}, "agreement": "The slab's 4 methods with dispersion span 0.29 eV, or 17% of r²SCAN+rVV10's value.", "zero_point_term_to_add_eV": {"r²SCAN+rVV10": -0.02}}, {"quantity": "adsorption energy"}, {"quantity": "reaction energy", "definition": "The energy of the products apart less that of the reactants apart. It's negative where the step releases energy. The surface after was relaxed from this path's end, and may not be in its lowest form.", "eV": {"r²SCAN+rVV10": -2.1, "HSE06-D3(BJ)": -2.29, "rev-vdW-DF2": -1.86, "RPBE": -1.18, "ωB97M-V": -2.1}, "agreement": "The slab's 4 methods with dispersion agree on the sign, and span 0.43 eV, or 20% of r²SCAN+rVV10's value. RPBE, without dispersion, has the same sign as r²SCAN+rVV10.", "zero_point_term_to_add_eV": {"r²SCAN+rVV10": 0.0}}, {"quantity": "reaction energy to the lowest product found", "definition": "The same equation's energy, to the lowest product of a separate search over sites and conformers, which a learned potential proposed and DFT relaxed. No path to that product was calculated. This case's series take this value. In it N114 is bonded to H115, Al117, Al2 and Al3; Al117 is bonded to N7, N114, C122 and C126.", "eV": {"r²SCAN+rVV10": -2.45, "HSE06-D3(BJ)": -2.62, "rev-vdW-DF2": -2.25, "RPBE": -1.6, "ωB97M-V": -2.47}, "agreement": "The slab's 4 methods with dispersion agree on the sign, and span 0.37 eV, or 15% of r²SCAN+rVV10's value. RPBE, without dispersion, has the same sign as r²SCAN+rVV10."}, {"quantity": "reaction energy before anything leaves", "definition": "The energy of the path's end less that of the reactants apart.", "eV": {"r²SCAN+rVV10": -2.5, "HSE06-D3(BJ)": -2.75, "rev-vdW-DF2": -2.17, "RPBE": -1.12, "ωB97M-V": -2.52}, "agreement": "The slab's 4 methods with dispersion agree on the sign, and span 0.58 eV, or 23% of r²SCAN+rVV10's value. RPBE, without dispersion, has the same sign as r²SCAN+rVV10.", "zero_point_term_to_add_eV": {"r²SCAN+rVV10": 0.05}}, {"quantity": "desorption energy of what leaves", "definition": "The energy of the products apart less that of the path's end. It includes the surface's relaxation afterwards, and no barrier to it was searched for.", "eV": {"r²SCAN+rVV10": 0.4, "HSE06-D3(BJ)": 0.46, "rev-vdW-DF2": 0.32, "RPBE": -0.06, "ωB97M-V": 0.42}, "agreement": "The slab's 4 methods with dispersion agree on the sign, and span 0.14 eV, or 35% of r²SCAN+rVV10's value. RPBE, without dispersion, has the opposite sign to r²SCAN+rVV10.", "zero_point_term_to_add_eV": {"r²SCAN+rVV10": -0.05}}], "rate_constants": {"about": "log₁₀ of rates in s⁻¹ over one saddle at one site, by harmonic transition-state theory. Each takes its method's energies, and r²SCAN+rVV10's quantum vibrations of the atoms that the zero-point terms cover, with those under 50 cm⁻¹ raised to that. The spread is that of the methods with dispersion. It isn't the whole error, since tunnelling, other paths, anharmonic motion and the other atoms' entropy are left out. None is given where a barrier is too low for the theory, or from a molecule that the method binds by under 3kT. They haven't been checked against measurements, and aren't rates of growth or etching.", "tables": [{"of": "From the gas over saddle 2. It's for a free site and an ideal gas at 1 Torr, and holds while adsorbed molecules mostly desorb again. None is given where they would mostly fill the site.", "rates": [{"celsius": 1100, "log10_per_second": {"r²SCAN+rVV10": 4.0, "HSE06-D3(BJ)": null, "rev-vdW-DF2": 2.9, "RPBE": -1.2, "ωB97M-V": 3.3}}, {"celsius": 1350, "log10_per_second": {"r²SCAN+rVV10": 3.4, "HSE06-D3(BJ)": 3.9, "rev-vdW-DF2": 2.5, "RPBE": -1.1, "ωB97M-V": 2.8}, "spread_in_decades": 1.4}, {"celsius": 1600, "log10_per_second": {"r²SCAN+rVV10": 2.9, "HSE06-D3(BJ)": 3.4, "rev-vdW-DF2": 2.1, "RPBE": -0.9, "ωB97M-V": 2.4}, "spread_in_decades": 1.3}]}, {"of": "From intermediate 1 over saddle 2.", "rates": [{"celsius": 1100, "log10_per_second": {"r²SCAN+rVV10": 6.5, "HSE06-D3(BJ)": 6.2, "rev-vdW-DF2": 6.7, "RPBE": 6.5, "ωB97M-V": 5.7}, "spread_in_decades": 1.0}, {"celsius": 1350, "log10_per_second": {"r²SCAN+rVV10": 7.4, "HSE06-D3(BJ)": 7.2, "rev-vdW-DF2": 7.7, "RPBE": 7.5, "ωB97M-V": 6.8}, "spread_in_decades": 0.9}, {"celsius": 1600, "log10_per_second": {"r²SCAN+rVV10": 8.2, "HSE06-D3(BJ)": 8.0, "rev-vdW-DF2": 8.4, "RPBE": 8.2, "ωB97M-V": 7.6}, "spread_in_decades": 0.8}]}, {"of": "Backwards from intermediate 1 over saddle 1.", "rates": [{"celsius": 1100, "log10_per_second": {"r²SCAN+rVV10": 6.9, "HSE06-D3(BJ)": 6.5, "rev-vdW-DF2": 7.5, "RPBE": 8.4, "ωB97M-V": 6.9}, "spread_in_decades": 1.0}, {"celsius": 1350, "log10_per_second": {"r²SCAN+rVV10": 7.9, "HSE06-D3(BJ)": 7.5, "rev-vdW-DF2": 8.4, "RPBE": 9.1, "ωB97M-V": 7.9}, "spread_in_decades": 0.9}, {"celsius": 1600, "log10_per_second": {"r²SCAN+rVV10": 8.6, "HSE06-D3(BJ)": 8.3, "rev-vdW-DF2": 9.1, "RPBE": null, "ωB97M-V": 8.6}, "spread_in_decades": 0.8}]}]}, "notes": ["The first path began above the adsorbed complex, and had its top at -0.46 eV from the reactants apart in r²SCAN+rVV10. So the potential also drove the step's bonds from that complex, and DFT tried the lowest of those paths. This record gives the second path. The first's last energy is -2.33 eV."], "states": {"about": "All of these are r²SCAN+rVV10's, unless a key names another method. An atom's number is its place in the cell, and a bonded neighbour is any atom within about 1.3 times the sum of the covalent radii, which at a saddle can be a mere contact. Energies count from the surface before the step, with any arriving gas far away. An imaginary wavenumber is from DFT's curvature along a direction that the optimiser's model gave, so its size is a lower limit. Stiff vibrations are the harmonic ones above 1300 cm⁻¹, of the atoms around the reacting bonds alone. A slab's gap and edges are those of the whole thin slab at its k-points, surface states and underside included, so they aren't the material's own. Those points omit Γ, so they can overstate even the slab's gap, and serve only to compare states. Where a molecule has no bound empty level, its LUMO is a state of its box. The dipole is the whole cell's, and is positive where its positive end is on top.", "in_order": [{"state": "the surface before the step", "is": "a minimum", "lengths_Å": {"N114–H115": 1.02}, "stiff_vibrations_per_cm": [1576, 3436, 3531], "bonded_neighbours_Å": {"N114": "H116 1.02, H115 1.02, Al2 1.99, Al1 2.07", "H115": "N114 1.02"}, "bader_charges_e": {"N114": -1.58, "H115": 0.39}, "gap_eV": {"r²SCAN+rVV10": 3.1, "HSE06-D3(BJ)": 3.82}, "band_edges_from_the_vacuum_eV": {"r²SCAN+rVV10": {"highest_filled": -5.1, "lowest_empty": -2.01}, "HSE06-D3(BJ)": {"highest_filled": -5.59, "lowest_empty": -1.77}}, "dipole_e_Å": 1.31}, {"state": "the arriving gas", "is": "a molecule of AlC₃H₉", "lengths_Å": {"Al117–C118": 1.95}, "bonded_neighbours_Å": {"Al117": "C126 1.95, C122 1.95, C118 1.95", "C118": "H120 1.09, H121 1.09, H119 1.10, Al117 1.95"}, "bader_charges_e": {"Al117": 2.35, "C118": -0.75}, "homo_lumo_gap_eV": {"r²SCAN+rVV10": 5.76, "HSE06-D3(BJ)": 6.41}}, {"state": "the adsorbed complex", "is": "a minimum off the path, the lowest that was found with the gas whole, which may lie at another site", "energy_eV": -2.15, "lengths_Å": {"Al117–C118": 1.97, "Al117–N114": 1.95, "C122–Al1": 2.13}, "bonded_neighbours_Å": {"Al1": "N5 1.81, N22 1.90, N21 1.91, C122 2.13", "N114": "H116 1.02, H115 1.03, Al2 1.90, Al117 1.95", "Al117": "N114 1.95, C118 1.97, C126 1.97, C122 2.14", "C118": "H119 1.09, H121 1.10, H120 1.10, Al117 1.97", "C122": "H125 1.10, H123 1.10, H124 1.10, Al1 2.13, Al117 2.14"}, "bader_charges_e": {"Al1": 2.49, "N114": -1.66, "Al117": 2.42, "C118": -0.71, "C122": -0.94, "sum over the atoms from the gas": -0.02}, "gap_eV": {"r²SCAN+rVV10": 3.06, "HSE06-D3(BJ)": 3.84}, "dipole_e_Å": 0.98, "other_bonds_since_the_reactants": "Al1–C122 formed, and Al1–N114 parted"}, {"state": "the path's start", "is": "a minimum", "energy_eV": -2.12, "lengths_Å": {"Al117–N114": 1.95, "C118–H115": 3.44, "Al117–C118": 2.11, "N114–H115": 1.03}, "other_bonds_since_the_reactants": "Al1–C118 formed, and Al1–N114 parted"}, {"state": "saddle 1", "is": "a saddle", "energy_eV": -1.38, "lengths_Å": {"Al117–N114": 1.87, "C118–H115": 2.23, "Al117–C118": 3.53, "N114–H115": 1.03}, "angles_deg": {"C118–Al117–N114": 62, "H115–N114–Al117": 105, "Al117–C118–H115": 41, "N114–H115–C118": 144}, "imaginary_wavenumber_per_cm": 48, "bonded_neighbours_Å": {"N114": "H116 1.02, H115 1.03, Al117 1.87, Al2 1.96", "H115": "N114 1.03", "Al117": "N114 1.87, C126 1.94, C122 1.94", "C118": "H120 1.10, H121 1.10, H119 1.10, Al1 2.01"}, "bader_charges_e": {"N114": -1.71, "H115": 0.42, "Al117": 2.38, "C118": -0.67}, "gap_eV": {"r²SCAN+rVV10": 2.77, "HSE06-D3(BJ)": 3.5}, "dipole_e_Å": 1.53, "other_bonds_since_the_reactants": "Al1–C118 formed, and Al1–N114 parted"}, {"state": "intermediate 1", "is": "a minimum", "energy_eV": -3.13, "lengths_Å": {"Al117–N114": 2.03, "C118–H115": 3.16, "Al117–C118": 5.68, "N114–H115": 1.02}, "bonded_neighbours_Å": {"N114": "H116 1.02, H115 1.02, Al2 1.95, Al117 2.03", "H115": "N114 1.02", "Al117": "N7 1.90, N114 2.03, C122 1.94, C126 2.09", "C118": "H120 1.09, H121 1.10, H119 1.10, Al1 1.98"}, "bader_charges_e": {"N114": -1.6, "H115": 0.38, "Al117": 2.44, "C118": -0.69}, "gap_eV": {"r²SCAN+rVV10": 2.65, "HSE06-D3(BJ)": 3.4}, "dipole_e_Å": 1.26, "other_bonds_since_the_reactants": "Al1–C118, Al3–C126 and N7–Al117 formed, and Al1–N114 parted"}, {"state": "saddle 2", "is": "a saddle", "energy_eV": -1.29, "lengths_Å": {"Al117–N114": 1.97, "C118–H115": 1.43, "Al117–C118": 4.65, "N114–H115": 1.41}, "angles_deg": {"C118–Al117–N114": 16, "H115–N114–Al117": 147, "Al117–C118–H115": 9, "N114–H115–C118": 165}, "imaginary_wavenumber_per_cm": 1410, "bonded_neighbours_Å": {"N114": "H116 1.02, Al2 1.85, Al117 1.97", "H115": "none", "Al117": "C122 1.95, C126 2.13, N114 1.97, N7 2.01", "C118": "H119 1.09, H120 1.09, H121 1.12, Al1 2.21"}, "bader_charges_e": {"N114": -1.8, "H115": 0.38, "Al117": 2.43, "C118": -0.56}, "gap_eV": {"r²SCAN+rVV10": 3.08, "HSE06-D3(BJ)": 3.84}, "dipole_e_Å": 1.15, "other_bonds_since_the_reactants": "Al1–C118, Al1–H121, Al3–C126 and N7–Al117 formed, and Al1–N114 parted"}, {"state": "the path's end", "is": "a minimum", "energy_eV": -2.5, "lengths_Å": {"Al117–N114": 1.86, "C118–H115": 1.09, "Al117–C118": 5.71, "N114–H115": 2.93}, "bonded_neighbours_Å": {"N114": "H116 1.02, Al2 1.84, Al117 1.86", "H115": "C118 1.09", "Al117": "N114 1.86, N7 1.96, C122 1.95, C126 2.18", "C118": "H120 1.09, H115 1.09, H119 1.10, H121 1.11, Al1 2.51"}, "bader_charges_e": {"N114": -1.94, "H115": 0.05, "Al117": 2.44, "C118": -0.18}, "gap_eV": {"r²SCAN+rVV10": 2.92, "HSE06-D3(BJ)": 3.74}, "dipole_e_Å": 1.13, "other_bonds_since_the_reactants": "Al1–C118, Al3–C126 and N7–Al117 formed, and Al1–N114 parted"}, {"state": "the surface after the step", "is": "a minimum", "lengths_Å": {"Al117–N114": 1.86}, "bonded_neighbours_Å": {"N114": "H116 1.02, Al2 1.83, Al117 1.86", "Al117": "N114 1.86, N7 1.95, C122 1.95, C126 2.18"}, "bader_charges_e": {"N114": -1.95, "Al117": 2.44}, "gap_eV": {"r²SCAN+rVV10": 2.84, "HSE06-D3(BJ)": 3.66}, "band_edges_from_the_vacuum_eV": {"r²SCAN+rVV10": {"highest_filled": -5.29, "lowest_empty": -2.45}, "HSE06-D3(BJ)": {"highest_filled": -5.86, "lowest_empty": -2.2}}, "dipole_e_Å": 0.93, "other_bonds_since_the_reactants": "Al3–C126 and N7–Al117 formed, and Al1–N114 parted"}, {"state": "the leaving gas", "is": "a molecule of CH₄", "lengths_Å": {"C118–H115": 1.09}, "bonded_neighbours_Å": {"H115": "C118 1.09", "C118": "H121 1.09, H115 1.09, H120 1.09, H119 1.09"}, "bader_charges_e": {"H115": 0.0, "C118": 0.02}, "homo_lumo_gap_eV": {"r²SCAN+rVV10": 9.73, "HSE06-D3(BJ)": 10.18}}]}, "structures": {"about": "Positions in Å of the reacting groups and the atoms that hold them, with the vacuum along +z. The slab is periodic in its plane, so two bonded atoms may be printed a cell apart. The minima and saddles are r²SCAN+rVV10's.", "the path's start": "Al1 1.57 2.55 13.82; Al2 4.65 2.44 13.74; Al3 7.76 2.59 13.50; N7 7.75 4.34 13.74; N114 4.59 1.88 15.55; H115 4.59 0.85 15.47; H116 5.44 2.11 16.07; Al117 3.13 2.52 16.66; C118 1.32 1.83 15.83; H119 0.84 2.45 16.61; H120 1.59 0.87 16.27; H121 0.45 1.48 15.26; C122 3.24 4.48 16.79; H123 4.27 4.84 16.90; H124 2.71 4.83 17.69; H125 2.77 4.98 15.93; C126 3.20 1.52 18.35; H127 2.34 1.72 18.99; H128 4.09 1.78 18.93; H129 3.23 0.43 18.20", "saddle 1": "Al1 1.54 2.55 13.87; Al2 4.63 2.43 13.72; Al3 7.76 2.59 13.50; N7 7.75 4.35 13.75; N114 4.54 1.84 15.58; H115 3.59 1.45 15.55; H116 5.12 1.00 15.63; Al117 4.55 2.94 17.09; C118 1.43 1.95 15.79; H119 1.93 2.64 16.49; H120 1.73 0.92 16.01; H121 0.37 2.01 16.08; C122 3.77 4.72 16.96; H123 4.54 5.49 16.83; H124 3.26 4.96 17.90; H125 3.04 4.81 16.15; C126 5.43 2.21 18.66; H127 4.69 1.78 19.34; H128 5.97 2.97 19.22; H129 6.13 1.41 18.42", "saddle 2": "Al1 1.69 2.60 13.82; Al2 4.72 2.46 13.70; Al3 7.79 2.39 13.70; N7 7.61 4.26 13.86; N114 5.04 2.61 15.52; H115 3.63 2.57 15.61; H116 5.24 1.73 15.99; Al117 6.68 3.70 15.56; C118 2.28 2.23 15.92; H119 1.97 3.04 16.58; H120 2.64 1.38 16.52; H121 1.32 1.75 15.60; C122 6.75 5.13 16.87; H123 7.78 5.47 17.05; H124 6.30 4.89 17.83; H125 6.21 6.01 16.50; C126 7.98 2.02 15.78; H127 7.49 2.01 16.76; H128 9.02 2.30 15.99; H129 7.96 0.96 15.51", "the path's end": "Al1 1.59 2.59 13.64; Al2 4.79 2.51 13.85; Al3 7.79 2.37 13.73; N7 7.66 4.28 13.84; N114 5.48 2.75 15.54; H115 2.70 2.16 16.26; H116 5.54 1.96 16.18; Al117 7.03 3.78 15.62; C118 1.66 1.92 16.06; H119 1.11 2.85 15.83; H120 1.19 1.50 16.95; H121 1.58 1.11 15.31; C122 7.40 5.13 16.99; H123 8.46 5.41 16.99; H124 7.14 4.82 18.00; H125 6.83 6.05 16.80; C126 8.37 2.06 15.74; H127 7.97 2.15 16.76; H128 9.43 2.32 15.83; H129 8.29 0.98 15.56"}, "notes_on_the_results": {"doubts": ["As relaxed, the surface differs from the surface as it was built and described: it has gained 1 Al–N bond.", "The search met a form of the surface 0.23 eV below the one that it began from, and energies count from the lower. A state that doesn't share that form may be too high by about as much.", "The barrier counts from a well 0.98 eV below the whole adsorbed gas, in which a ligand has passed to the surface (Al1–C118 formed). It isn't that of a direct exchange."]}, "run_times": ["relaxations with the learned potential PET-MAD and D3(BJ) (116 atoms): 75 s on 8 vCPUs (Intel Xeon).", "search for the step's paths with the learned potential PET-MAD and D3(BJ) (129 atoms): 4,129 s on 16 vCPUs (AMD EPYC).", "r²SCAN+rVV10 relaxation in our DFT code, with the learned potential PET-MAD choosing the steps, 10 runs (116 to 129 atoms): 46 to 388 s each on 16 vCPUs (AMD EPYC, AMD EPYC 9755, Intel Xeon).", "r²SCAN+rVV10 single point in our DFT code, with a search for lower electronic states, 18 runs (116 to 129 atoms): 63 to 210 s each on 16 vCPUs (AMD EPYC, AMD EPYC 9755, Intel Xeon).", "r²SCAN+rVV10 relaxation of a molecule in our DFT code, with the learned potential PET-MAD choosing the steps, 3 runs (5 to 13 atoms): 23 to 32 s each on 8 vCPUs (AMD EPYC, AMD EPYC 9755, Intel Xeon).", "r²SCAN+rVV10 single point of a molecule in our DFT code, with a search for lower electronic states, 3 runs (5 to 13 atoms): 24 to 27 s each on 8 vCPUs (AMD EPYC, AMD EPYC 9755, Intel Xeon).", "r²SCAN+rVV10 search for saddles and their ends in our DFT code, with the learned potential PET-MAD choosing the steps, 4 runs (129 atoms): 994 to 8,721 s each on 16 vCPUs (AMD EPYC 9755, Intel Xeon).", "search for the lowest product with the learned potential PET-MAD and D3(BJ) (129 atoms): 408 s on 16 vCPUs (AMD EPYC).", "rev-vdW-DF2 single point in our DFT code, with a search for lower electronic states, 2 runs (116 to 124 atoms): 42 to 128 s each on 16 vCPUs (AMD EPYC).", "RPBE single point in our DFT code, with a search for lower electronic states, 2 runs (116 to 124 atoms): 60 to 93 s each on 16 vCPUs (AMD EPYC).", "HSE06-D3(BJ) single point in our DFT code, with a search for lower electronic states, 2 runs (116 to 124 atoms): 18 s each on one H100.", "ωB97M-V single point in our DFT code, with a search for lower electronic states, 2 runs (116 to 124 atoms): 43 to 45 s each on one H100.", "rev-vdW-DF2 single point of a molecule in our DFT code, with a search for lower electronic states, 3 runs (5 to 13 atoms): 16 to 25 s each on 8 vCPUs (AMD EPYC, AMD EPYC 9755, Intel Xeon).", "RPBE single point of a molecule in our DFT code, with a search for lower electronic states, 3 runs (5 to 13 atoms): 6 to 15 s each on 8 vCPUs (AMD EPYC, AMD EPYC 9755, Intel Xeon).", "HSE06-D3(BJ) single point of a molecule in our DFT code, with a search for lower electronic states, 3 runs (5 to 13 atoms): 16 to 27 s each on 8 vCPUs (AMD EPYC, AMD EPYC 9755, Intel Xeon).", "ωB97M-V single point of a molecule in our DFT code, with a search for lower electronic states, 3 runs (5 to 13 atoms): 51 to 64 s each on 8 vCPUs (AMD EPYC, AMD EPYC 9755, Intel Xeon).", "rev-vdW-DF2 single points on 4 structures in our DFT code, with a search for lower electronic states (129 atoms): 284 s on 16 vCPUs (Intel Xeon).", "RPBE single points on 4 structures in our DFT code, with a search for lower electronic states (129 atoms): 322 s on 16 vCPUs (AMD EPYC 9755).", "HSE06-D3(BJ) single points on 4 structures in our DFT code, with a search for lower electronic states (129 atoms): 72 s on one H100.", "ωB97M-V single points on 4 structures in our DFT code, with a search for lower electronic states (129 atoms): 185 s on one H100.", "r²SCAN+rVV10 force constants by finite differences in our DFT code, 10 runs (116 to 129 atoms): 220 to 2,415 s each on 16 vCPUs (AMD EPYC, AMD EPYC 9755, Intel Xeon).", "r²SCAN+rVV10 force constants by finite differences in our DFT code, 3 runs (5 to 13 atoms): 109 to 209 s each on 8 vCPUs (AMD EPYC, AMD EPYC 9755, Intel Xeon).", "search for paths from the adsorbed complex with the learned potential PET-MAD and D3(BJ) (129 atoms): 3,428 s on 8 vCPUs (AMD EPYC 9755).", "r²SCAN+rVV10 search for a saddle in our DFT code, with the learned potential PET-MAD choosing the steps (129 atoms): 449 s on 16 vCPUs (AMD EPYC 9755).", "rev-vdW-DF2 single points on 6 structures in our DFT code, with a search for lower electronic states (129 atoms): 776 s on 16 vCPUs (AMD EPYC 9755).", "RPBE single points on 6 structures in our DFT code, with a search for lower electronic states (129 atoms): 548 s on 16 vCPUs (AMD EPYC 9755).", "HSE06-D3(BJ) single points on 6 structures in our DFT code, with a search for lower electronic states (129 atoms): 101 s on one H100.", "ωB97M-V single points on 6 structures in our DFT code, with a search for lower electronic states (129 atoms): 263 s on one H100."]}